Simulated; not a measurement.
{"formula": "IrP2", "space_group": "P2_1/c", "property": "point defect", "of": {"defect": "Ir vacancy"}, "method": {"name": "r²SCAN supercell at one k-point, searched from several starting structures in PBEsol, corrected for its size, and set against HSE06's band edges", "program": "VASP 6.6.1, with our DFT code for the band edges and the permittivity, and pydefect 0.10.1 for the correction"}, "notes": ["Charges from +3 to −3 were calculated, in a supercell of 72 atoms whose images lie 11.0 Å apart. There, at one mean-value k-point, away from Γ, VASP relaxed 21 defect structures with PBEsol, and then, with r²SCAN, the best at each charge that the defect held. A relaxation stops, often at its first step in the second functional, once it is predicted to gain under 4 meV more in the first or 8 meV in the second, and that gain is counted. One that runs out of steps may have up to 50 meV left. The size correction (after Kumagai and Oba) uses a static permittivity of 20 to 22 by axis."], "caution": "Some of these results are doubtful; see the notes after them.", "values": {"host_band_gap_eV": 1.17, "stable_charges": [0, -1], "further_charges_may_be_stable": true, "transition_levels": [{"charges": "0/-1", "above_valence_band_eV": 0.86, "below_conduction_band_eV": 0.3}], "formation_energy_with_fermi_level_at_valence_band_top_eV": {"0": 4.86, "-1": 5.73, "-2": 7.22, "-3": 8.97}, "formation_energy_with_fermi_level_in_mid_gap_eV": 4.86, "growth_for_these_energies": {"favours_the_defect": "most", "chemical_potentials_from_elements_at_0_K_eV": {"Ir": -1.49}, "in_equilibrium_with": ["solid IrP₃ from the Materials Project"]}, "opposite_growth": {"chemical_potentials_from_elements_at_0_K_eV": {"Ir": -0.12}, "in_equilibrium_with": ["solid Ir₂P from the Materials Project"], "adds_to_formation_energy_eV": 1.37}, "unpaired_electrons": {"0": 1, "-1": 2}, "capture_of_a_carrier": {"charge_before": -1, "captures": "hole", "zero_phonon_line_eV": 0.86, "relaxation_energy_eV": 0.13, "mean_phonon_energy_meV": 34, "huang_rhys_factor": 3.7, "classical_barrier_to_nonradiative_capture_eV": 1.08, "emission_peak_if_radiative_eV": 0.74, "emission_width_at_300_K_eV": 0.2}}, "structure": {"cell": {"a": 5.771, "b": 5.806, "c": 5.87, "beta": 111.32}, "sites": [["Ir", "4e", 0.2278, 0.0011, 0.2085], ["P", "4e", 0.1654, 0.1235, 0.8119], ["P", "4e", 0.3422, 0.6183, 0.1298]], "relaxed_in": "r²SCAN", "starting_structure": "a calculated one from the Materials Project"}, "ground_state": {"method": "r²SCAN", "program": "our DFT code", "energy_above_hull_meV_per_atom": 0, "magnetic_order": "none"}, "notes_on_the_results": {"notes": ["Aligned by the mean electrostatic potential, HSE06's valence-band top lies 0.28 eV below r²SCAN's, and its conduction-band bottom 0.14 eV above r²SCAN's, whose gap is 0.75 eV with the supercell's settings. These values leave out spin–orbit coupling, which hardly changes the ground state's gap. Unless it is said below, a deep level stays put while those edges move, so its depth changes by that edge's shift.", "It isn't clear whether one of its orbitals shifts with a band edge from r²SCAN to HSE06, which leaves its donor level (between 0.61 and 1.17 eV below the conduction-band bottom) unsettled.", "At a charge of 0, with one unpaired electron and 45% of the atoms' spin on two P, its 6 nearest P (at first 2.33 to 2.42 Å away) move by under 0.05 Å on average. At a charge of −1, with two unpaired electrons and 43% of the atoms' spin on three P, its 6 nearest P (at first 2.33 to 2.42 Å away) move about 0.05 Å inwards.", "At a charge of −1 the defect can capture a hole from the valence-band top, which frees 0.86 eV. The atoms then move, by 1.3 amu^½ Å in mass-weighted distance, and give 0.13 eV to phonons, so the emission peaks at 0.74 eV. Of that relaxation, 0.03 eV is the correction for the cell's size, mostly for the ions' polarisation beyond it. The motion and its forces are only those within the cell. By the forces that set off that motion, the phonons' mean energy is 34 meV, and so the Huang–Rhys factor is 3.7. That makes the band 0.15 eV wide at half its height in the cold, and 0.20 eV at 300 K. The two states' parabolas cross 1.1 eV up, which is the classical barrier to capture without light. Any error in HSE06's gap passes into these energies. Stiff modes rule the phonons' mean energy, so the Huang–Rhys factor is a lower bound. In our tests in GaN, this method's emission peaks were 0.15 to 0.9 eV too low.", "Two or more of the vacancy's holes can bond the anions around it in many ways, and the search began from few of those. In our tests on cations' vacancies a wider one lowered some states by over 1 eV, and changed the stable charges of 25 of 38, mostly by adding a positive one low in the gap. So at the charges that hold that many holes the energy may be too high, and a stable charge or a level may be missing or wrong. The charge +1 would be stable if its energy weren't taken to move with the valence-band top from r²SCAN to HSE06. In our runs HSE06 gave about two thirds of such defects a positive charge, so any level near that band may be wrong, and +1 may be stable.", "These numbers aren't settled, and are only for information. With the Fermi level at the valence-band top, the formation energy came out at 5.46 eV at a charge of +3, 5.07 eV at +2 and 4.87 eV at +1.", "At a charge of −2 and −3, where it isn't stable, the last carriers may be the band's own, which only so small a cell holds near the defect. Each charge's spin was chosen at a k-point that splits degenerate levels, and in PBEsol unless another came close there, so a higher one may be the true one.", "The remaining notes are on the crystal's structure and ground state.", "At its size, the gap in r²SCAN is typically 20 to 40% too narrow, by our tests, and can be under half the real one."], "on_the_method": {"known_error": "This sort of defect wasn't checked systematically, but donors' levels deeper than 0.1 eV were 0.4 eV from measured ones on average, and anion vacancies' 0.6 eV; formation energies were 0.5 eV off for Schottky and Frenkel pairs, nearly all in halides, and a like calculation of neutral oxygen vacancies was 0.8 eV off."}}, "run_times": {"this_property": ["Our DFT code, r²SCAN single point (12 atoms, 48 k-points): 7 s on 4 vCPUs (AMD EPYC).", "Our DFT code, HSE06 single point with band energies (12 atoms, 80 k-points, bands at 5 k-points): 1.7 min on 16 vCPUs (AMD EPYC).", "Our DFT code, r²SCAN single point with band energies (12 atoms, 96 k-points, bands at 4 k-points): 13 s on 4 vCPUs (AMD EPYC).", "Our DFT code, r²SCAN DFPT Γ-point phonons, permittivity and Born charges with their ground state (12 atoms, 80 k-points, further k-points of its own for the field's response): 34 s on 16 vCPUs (AMD EPYC).", "pydefect, finite-size charge corrections, 27 runs: 2 to 3 s each on 4 vCPUs (AMD EPYC), summing to 55 s.", "Its runs, timed or not, include those on the perfect crystal, and any on an element, but not those behind its hull of competing phases."]}}